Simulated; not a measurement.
{"formula": "LiCdBO3", "space_group": "P-6", "property": "Pockels effect", "method": {"name": "r²SCAN perturbation theory for χ⁽²⁾, the Raman tensors, the Born charges and the vibrations at Γ, in a clamped cell at 0 K and at low optical frequency", "program": "The DFT code, with our own scripts for combining those by Veithen, Gonze and Ghosez's formula", "known_error": "In our tests on ten bulk crystals with gaps over 1.5 eV in r²SCAN, a main entry was typically 16% from the measured one and 0.6 to 1.3 times it, but three or four times off against films of AlN and GaN, and other entries were rougher."}, "notes": ["r is in Voigt's notation, with x along a and z along c. Symmetry gives the entries that aren't listed, and all change sign in the inverted crystal.", "Each largest value is over all polarisations of the light and directions of the field. The field's sense, which isn't given, is the one that makes r positive, and its parts' signs follow that.", "A field E changes the refractive index n by −n³rE/2.", "The remaining notes are on the crystal's structure and ground state.", "The gap in r²SCAN is typically 20 to 30% too narrow, by our tests."], "values": {"largest_r_pm_per_V": 1.4, "largest_n3r_pm_per_V": 8.1, "largest_n3r_over_the_permittivity_along_the_field_pm_per_V": 1.12, "of_the_largest_r": {"light_polarised": "along a", "field": "at θ = 90° from z and φ = 1° from x", "electrons_part_pm_per_V": 1.12, "ions_part_pm_per_V": 0.28, "clamped_permittivity_along_the_field": 7.27, "vibrations_that_give_most": [{"frequency_cm-1": 218, "part_pm_per_V": 0.2, "kinetic_energy": "47% on O and 36% on Cd"}, {"frequency_cm-1": 1226, "part_pm_per_V": 0.1, "kinetic_energy": "75% on B and 25% on O"}]}, "r_pm_per_V": {"r11": -1.4, "r22": 0.03}, "electrons_parts_pm_per_V": {"r11": -1.11, "r22": 0.58}, "ions_parts_pm_per_V": {"r11": -0.29, "r22": -0.55}, "refractive_indices_for_light_polarised": {"across c": 1.797, "along c": 1.726}}, "structure": {"cell": {"a": 8.312, "c": 3.255}, "sites": [["Li", "3j", 0.3832, 0.0413, 0], ["Cd", "3k", 0.0302, 0.7027, 0.5], ["B", "1a", 0, 0, 0], ["B", "1c", "1/3", "2/3", 0], ["B", "1f", "2/3", "1/3", 0.5], ["O", "3j", 0.1915, 0.1055, 0], ["O", "3j", 0.2276, 0.4755, 0], ["O", "3k", 0.5402, 0.1446, 0.5]], "relaxed_in": "r²SCAN", "starting_structure": "a measured one from the Crystallography Open Database"}, "ground_state": {"method": "r²SCAN", "program": "dft", "energy_above_hull_meV_per_atom": 0, "magnetic_order": "none"}, "notes_on_the_results": {"notes": ["The electrons' response keeps r²SCAN's own gap, which is about 2.8 eV on its k-mesh, though a mesh can miss the band edges. The cell is clamped, as above its acoustic resonances, so the part that a piezoelectric strain adds is left out.", "The product n³r is largest for about the same light and field as r.", "The ratio of n³r to the clamped permittivity along the field is largest for about the same light and field as r."]}, "run_times": {"this_property": ["r²SCAN DFPT Raman tensors and χ⁽²⁾ with their ground state (18 atoms, 20 k-points, 72-point k-mesh for the density and further k-points of its own for the field's response): 58 s on 16 vCPUs (AMD EPYC).", "r²SCAN DFPT Γ-point phonons, permittivity and Born charges with their ground state (18 atoms, 63 k-points, further k-points of its own for the field's response): 1.8 min on 4 vCPUs (Intel Xeon Platinum 8488C).", "Together these used 23 vCPU-minutes."]}}